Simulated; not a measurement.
{"material": "amorphous SiO₂/largely crystalline HfO₂ with an oxide layer of 75% Ta and 25% Pm", "family": "dipole layers between amorphous silica and largely crystalline hafnia", "design": {"dopant": "Pm", "codopant": "Ta", "share": 75}, "added_cations_1e14_per_cm2": {"Pm": 1.81, "Ta": 5.44}, "method": "Learned potentials made this structure. NEP89 quenched the two films, and PET-MAD relaxed them, and then, with every mass set to 25 u, melted the middle of the stack at 5000 K, held it at 3200 K for 4.5 ps, cooled it to 1400 K in 9 ps and then to 100 K, and relaxed it. r²SCAN in our DFT code at 500 eV (PAW, Γ point, dipole correction) then relaxed it for up to 12 steps, towards 0.12 eV/Å. Atoms tagged 0 stayed where the potentials put them, and those tagged 2 moved as one body. The undoped stacks' and crystalline oxides' values were calculated beforehand in our DFT code, with the same PAW files. A threshold shift is the vacuum step of a blank, which is the same stack with a layer of HfO₂, less this stack's. The learned potential is poor for open 4f shells, so it melted La in place of Pm, and only the DFT relaxation tells the two apart. There Pm is trivalent, with its 4f electrons held in the core, so their levels are left out of the gap.", "check_against_measurements": "This method missed its check: for six elements, differences between mean shifts were 0.32 V off, where 0.25 was allowed and predicting no change gives 0.44. That supports a large change's direction, and not its size. The other quantities are unchecked. No measured shift was compared for Pm.", "limits": "There is no silicon channel, gate metal or fixed charge, and the layer was put at the interface by hand. The potentials have no explicit long-range electrostatics. PET-MAD's energies favour large dipoles more than r²SCAN's do, so it probably exaggerates differences between layers. The slab's free faces can set its gap. The melt's height is fixed by an assumed volume for each oxide, which the added thickness mostly repeats.", "note": "This is one small glass. Its step scatters from glass to glass by 0.6 to 1.2 V, depending on the layer, so only the mean of many is a prediction. A state's shares are as our DFT code divides it among the atoms, and another division would give other shares.", "caution": "Some of these results are doubtful; see the notes after them.", "zero_of_the_shifts": "The blank only adds HfO₂ to HfO₂, which should shift nothing, yet its vacuum step lies 0.26 ± 0.05 V from that of the stack with no layer, for an unknown cause. So the zero of these shifts is unsure by about that much, and those from the blank were mostly more negative than the measured ones. This layer's mean shift is negative from the blank and positive from the stack with no layer, so the calculation doesn't show which way it moves a threshold.", "threshold_shift_of_all_cells_V": {"mean": -0.23, "standard_error": 0.068, "cells": 128, "mean_from_the_stack_with_no_layer": 0.035}, "r2SCAN": {"vacuum_step_hafnia_less_silica_eV": -0.15, "slab_gap_eV": 3.578, "highest_filled_state_shares": {"Si": 0.0, "O": 0.94, "Hf": 0.01, "Ta": 0.04, "Pm": 0.0}, "lowest_empty_state_shares": {"Si": 0.34, "O": 0.64, "Hf": 0.0, "Ta": 0.01, "Pm": 0.02}, "threshold_shift_V": -1.377, "largest_force_left_eV_per_angstrom": 0.119, "dopants": {"Pm": {"effective_coordination_number": 4.17, "oxygen_bond_angstrom": 2.308, "share_of_its_oxygens_on_Si": 0.56, "share_of_its_oxygens_on_Hf": 0.22}, "Ta": {"effective_coordination_number": 4.97, "oxygen_bond_angstrom": 1.938, "share_of_its_oxygens_on_Si": 0.29, "share_of_its_oxygens_on_Hf": 0.33}}, "Si_O_Si_bridges": 41, "oxygens_on_one_Si": 13, "O_O_bonds": 0}, "structure_from_the_learned_potentials": {"cell_angstrom": [10.5, 10.5, 30.0], "elements": "Si O O O O O O O O O Si O Si O O Si Si Si O O O O Si O O O O O Si O O Si O O O Si Si O O O O O O O O Si O Si O O Si Si Si O Si Si Si Si O O Si O O Si O O O Si O O Si O O O Hf Hf Hf O O Hf Hf O O O O Hf O O O Hf O O Hf O O O Hf O O Hf Hf Hf O Hf O O O O Hf O Hf O O O Hf Hf O O O O Hf O Hf O Hf O O O O Hf O O O O O O O Hf O O O O Hf Hf O O Ta Pm Ta Ta O O O Ta O O Ta O O O Pm O O Ta O O O O O O", "tags": "10111111100010110000100100100100111111000100100010111111100011001100011121121111111122221112121212122121122122222111212221212212122211211121122211111111111111111111111111", "positions_angstrom": [[0.784, 5.239, 11.86], [1.604, 3.578, 8.732], [8.846, 0.288, 10.307], [9.698, 2.412, 17.143], [1.062, 3.731, 11.252], [5.743, 10.499, 13.091], [3.223, 9.694, 12.889], [5.483, 4.482, 10.551], [5.07, 8.89, 10.928], [5.848, 6.997, 9.095], [1.526, 3.075, 7.199], [8.261, 9.441, 5.468], [5.634, 1.462, 13.815], [1.726, 1.472, 7.134], [9.538, 7.962, 12.107], [8.643, 8.17, 13.47], [8.939, 3.014, 6.114], [4.393, 4.19, 7.141], [9.164, 0.213, 7.591], [5.529, 4.785, 6.082], [4.345, 0.604, 10.856], [5.599, 0.946, 6.296], [9.341, 0.075, 5.973], [1.352, 0.591, 14.77], [7.541, 5.536, 7.652], [2.897, 3.779, 6.535], [5.317, 2.549, 12.599], [0.413, 10.182, 5.711], [8.28, 0.438, 8.911], [5.281, 6.22, 17.357], [4.138, 5.215, 8.374], [7.196, 8.347, 6.1], [1.958, 6.354, 12.353], [7.123, 7.744, 13.095], [1.35, 1.085, 9.939], [8.829, 3.778, 17.042], [1.319, 9.898, 9.53], [9.084, 4.444, 18.537], [1.435, 9.415, 7.951], [3.192, 10.084, 6.063], [8.231, 4.339, 5.411], [7.249, 3.512, 16.746], [5.116, 2.912, 7.837], [6.744, 0.899, 8.626], [8.47, 7.123, 9.768], [7.1, 5.345, 6.092], [7.702, 2.66, 7.138], [7.386, 6.855, 8.596], [2.699, 9.29, 10.079], [7.171, 6.848, 5.412], [1.822, 2.747, 10.156], [4.89, 5.766, 9.678], [5.882, 7.086, 13.913], [6.961, 1.662, 14.654], [4.221, 9.819, 9.856], [9.818, 7.522, 10.577], [4.592, 10.002, 12.101], [1.708, 10.411, 6.695], [7.702, 8.119, 7.629], [9.097, 1.572, 5.322], [4.54, 3.532, 11.573], [3.827, 4.616, 12.554], [4.488, 10.1, 8.292], [6.295, 1.896, 7.435], [0.22, 8.815, 10.1], [5.709, 7.944, 15.248], [5.653, 8.899, 6.118], [4.717, 10.113, 6.683], [10.487, 3.394, 6.625], [3.37, 2.898, 10.617], [3.554, 6.163, 12.188], [3.798, 6.454, 10.619], [4.693, 6.004, 24.678], [1.117, 5.956, 20.865], [5.124, 6.035, 19.381], [6.132, 9.507, 23.151], [10.441, 2.327, 19.11], [3.639, 5.919, 20.79], [1.207, 0.754, 19.052], [7.846, 0.74, 20.534], [2.634, 7.786, 20.601], [2.474, 2.284, 16.895], [6.433, 2.521, 21.072], [2.701, 6.245, 17.295], [2.251, 6.006, 24.626], [0.882, 2.506, 23.146], [9.944, 9.506, 24.677], [5.017, 0.757, 22.86], [3.691, 2.57, 20.873], [5.152, 2.514, 19.478], [6.432, 9.506, 20.974], [10.266, 7.756, 22.863], [5.128, 9.666, 19.361], [5.018, 7.755, 22.864], [4.285, 1.328, 14.804], [10.267, 4.257, 22.862], [10.413, 9.507, 19.283], [2.251, 2.506, 24.619], [9.34, 7.76, 19.089], [8.798, 4.255, 24.255], [6.135, 2.506, 23.156], [7.773, 4.272, 20.548], [9.944, 6.006, 24.677], [7.901, 7.744, 20.576], [7.555, 6.266, 16.587], [5.017, 4.255, 22.863], [2.293, 0.754, 22.664], [8.961, 5.897, 20.65], [0.883, 6.007, 23.151], [2.252, 9.51, 24.624], [3.545, 4.254, 24.252], [7.502, 2.509, 24.633], [7.545, 4.252, 22.671], [6.455, 0.904, 19.109], [2.456, 4.243, 20.508], [10.418, 6.058, 19.117], [7.545, 0.761, 22.671], [8.948, 2.587, 20.498], [7.544, 7.756, 22.67], [4.692, 9.505, 24.675], [3.545, 0.754, 24.249], [9.201, 0.624, 18.95], [6.132, 6.005, 23.153], [3.835, 4.177, 18.865], [3.546, 7.754, 24.253], [7.502, 9.509, 24.624], [2.841, 9.49, 16.526], [2.295, 4.258, 22.665], [9.145, 9.634, 13.933], [8.797, 7.755, 24.254], [9.946, 2.504, 24.675], [10.266, 0.755, 22.86], [8.942, 9.505, 20.824], [1.129, 2.557, 20.935], [4.693, 2.503, 24.678], [1.143, 9.471, 20.978], [9.267, 7.112, 14.519], [2.549, 0.795, 20.564], [7.502, 6.007, 24.626], [3.641, 9.599, 20.863], [6.425, 6.051, 21.018], [2.295, 7.756, 22.669], [0.882, 9.506, 23.15], [8.798, 0.755, 24.254], [4.489, 7.118, 13.083], [1.594, 4.629, 15.536], [6.61, 8.039, 16.958], [8.645, 0.559, 15.744], [6.192, 5.024, 16.176], [1.633, 7.964, 16.913], [1.234, 4.166, 18.752], [6.65, 7.696, 18.99], [0.015, 5.11, 13.261], [2.734, 4.375, 17.005], [0.14, 6.445, 17.035], [0.299, 9.246, 17.22], [0.043, 5.799, 15.104], [9.342, 4.511, 15.709], [6.33, 4.244, 19.161], [6.154, 5.521, 14.337], [1.162, 9.142, 13.362], [1.396, 7.777, 18.973], [3.959, 0.854, 19.032], [2.808, 0.789, 15.842], [1.374, 7.504, 15.054], [4.13, 7.831, 19.249], [0.102, 6.103, 10.653], [4.412, 4.126, 16.194], [5.426, 9.417, 17.418], [8.034, 9.123, 16.625]]}, "structure_after_r2SCAN": {"cell_angstrom": [10.5, 10.5, 30.0], "elements": "Si O O O O O O O O O Si O Si O O Si Si Si O O O O Si O O O O O Si O O Si O O O Si Si O O O O O O O O Si O Si O O Si Si Si O Si Si Si Si O O Si O O Si O O O Si O O Si O O O Hf Hf Hf O O Hf Hf O O O O Hf O O O Hf O O Hf O O O Hf O O Hf Hf Hf O Hf O O O O Hf O Hf O O O Hf Hf O O O O Hf O Hf O Hf O O O O Hf O O O O O O O Hf O O O O Hf Hf O O Ta Pm Ta Ta O O O Ta O O Ta O O O Pm O O Ta O O O O O O", "tags": "10111111100010110000100100100100111111000100100010111111100011001100011121121111111122221112121212122121122122222111212221212212122211211121122211111111111111111111111111", "positions_angstrom": [[0.693, 5.253, 11.832], [1.604, 3.578, 8.732], [8.854, 0.328, 10.304], [9.341, 2.571, 16.959], [0.994, 3.732, 11.249], [5.656, 10.549, 13.07], [3.11, 9.74, 12.854], [5.487, 4.508, 10.536], [5.038, 8.94, 10.938], [5.848, 6.997, 9.095], [1.526, 3.075, 7.199], [8.261, 9.441, 5.468], [5.607, 1.505, 13.814], [1.726, 1.472, 7.134], [9.528, 7.984, 12.082], [8.486, 8.284, 13.33], [8.939, 3.014, 6.114], [4.393, 4.19, 7.141], [9.164, 0.213, 7.591], [5.529, 4.785, 6.082], [4.249, 0.636, 10.832], [5.599, 0.946, 6.296], [9.341, 0.075, 5.973], [1.188, 0.779, 14.537], [7.541, 5.536, 7.652], [2.897, 3.779, 6.535], [5.362, 2.585, 12.563], [0.413, 10.182, 5.711], [8.28, 0.438, 8.911], [4.868, 6.583, 17.187], [4.138, 5.215, 8.374], [7.196, 8.347, 6.1], [1.898, 6.271, 12.371], [6.979, 7.901, 12.849], [1.342, 1.098, 9.936], [8.448, 3.917, 16.875], [1.316, 9.917, 9.526], [8.74, 4.586, 18.369], [1.435, 9.415, 7.951], [3.192, 10.084, 6.063], [8.231, 4.339, 5.411], [6.862, 3.716, 16.641], [5.116, 2.912, 7.837], [6.744, 0.899, 8.626], [8.469, 7.13, 9.758], [7.1, 5.345, 6.092], [7.702, 2.66, 7.138], [7.386, 6.855, 8.596], [2.682, 9.273, 10.047], [7.171, 6.848, 5.412], [1.808, 2.768, 10.171], [4.87, 5.783, 9.68], [5.791, 7.268, 13.778], [6.941, 1.645, 14.656], [4.193, 9.835, 9.856], [9.823, 7.542, 10.555], [4.491, 10.052, 12.102], [1.708, 10.411, 6.695], [7.702, 8.119, 7.629], [9.097, 1.572, 5.322], [4.554, 3.567, 11.574], [3.861, 4.65, 12.559], [4.488, 10.1, 8.292], [6.295, 1.896, 7.435], [0.192, 8.866, 10.097], [5.638, 8.23, 15.041], [5.653, 8.899, 6.118], [4.717, 10.113, 6.683], [10.487, 3.394, 6.625], [3.349, 2.954, 10.634], [3.49, 6.169, 12.171], [3.739, 6.444, 10.593], [4.243, 6.29, 24.524], [0.666, 6.23, 20.69], [4.687, 6.343, 19.215], [5.682, 9.794, 22.998], [9.998, 2.606, 19.004], [3.196, 6.203, 20.625], [0.778, 1.033, 18.899], [7.404, 1.008, 20.391], [2.188, 8.068, 20.445], [2.23, 2.477, 16.665], [5.97, 2.821, 20.911], [2.301, 6.485, 17.147], [1.801, 6.292, 24.473], [0.431, 2.793, 22.992], [9.493, 9.792, 24.524], [4.567, 1.043, 22.706], [3.249, 2.844, 20.707], [4.717, 2.785, 19.314], [5.998, 9.794, 20.838], [9.816, 8.043, 22.71], [4.698, 9.932, 19.215], [4.568, 8.041, 22.711], [4.197, 1.456, 14.726], [9.817, 4.543, 22.708], [9.975, 9.78, 19.127], [1.801, 2.793, 24.466], [8.926, 8.019, 18.949], [8.347, 4.541, 24.101], [5.684, 2.792, 23.002], [7.31, 4.537, 20.4], [9.493, 6.292, 24.524], [7.48, 8.011, 20.437], [7.22, 6.524, 16.697], [4.567, 4.541, 22.71], [1.843, 1.04, 22.51], [8.512, 6.139, 20.451], [0.432, 6.293, 22.998], [1.801, 9.796, 24.471], [3.095, 4.54, 24.098], [7.052, 2.795, 24.48], [7.095, 4.538, 22.517], [6.019, 1.178, 18.973], [2.031, 4.522, 20.359], [9.974, 6.308, 18.945], [7.095, 1.048, 22.517], [8.493, 2.86, 20.385], [7.094, 8.042, 22.516], [4.242, 9.792, 24.522], [3.095, 1.041, 24.096], [8.78, 0.911, 18.831], [5.681, 6.291, 23.0], [3.428, 4.458, 18.73], [3.096, 8.041, 24.099], [7.052, 9.796, 24.471], [2.467, 9.675, 16.373], [1.845, 4.544, 22.512], [9.052, 9.722, 13.807], [8.346, 8.042, 24.1], [9.495, 2.791, 24.521], [9.816, 1.042, 22.706], [8.511, 9.775, 20.668], [0.68, 2.841, 20.787], [4.242, 2.79, 24.524], [0.703, 9.736, 20.815], [8.845, 7.205, 14.457], [2.117, 1.068, 20.403], [7.052, 6.293, 24.473], [3.207, 9.878, 20.714], [5.98, 6.328, 20.863], [1.844, 8.042, 22.516], [0.432, 9.792, 22.996], [8.347, 1.042, 24.1], [4.364, 7.209, 13.017], [1.238, 4.814, 15.412], [6.273, 8.354, 16.852], [8.698, 0.617, 15.639], [5.884, 5.306, 16.156], [1.232, 8.199, 16.764], [0.861, 4.397, 18.582], [6.206, 8.015, 18.888], [-0.244, 5.243, 13.131], [2.391, 4.61, 16.882], [-0.239, 6.678, 16.876], [-0.102, 9.533, 17.022], [-0.305, 5.954, 14.98], [8.962, 4.695, 15.57], [5.912, 4.54, 18.962], [6.053, 5.743, 14.314], [0.998, 9.339, 13.277], [0.963, 8.052, 18.796], [3.527, 1.122, 18.877], [2.625, 0.974, 15.668], [0.979, 7.714, 14.884], [3.674, 8.116, 19.096], [0.129, 6.141, 10.576], [4.083, 4.43, 16.096], [4.996, 9.658, 17.262], [7.686, 9.477, 16.65]]}, "notes_on_the_results": {"known_limit": "Where our DFT code holds a lanthanide's 4f shell in the core, it uses pslibrary's PAW files with an added f projector. That projector was set by agreement with VASP, so a repeat in VASP isn't wholly independent. "}, "run_times": ["melt and quench of 2 cells with the learned potential PET-MAD, 64 runs (170 atoms): 2,063 to 6,745 s each on 4 vCPUs (AMD EPYC, Intel Xeon).", "r²SCAN relaxation in our DFT code, 128 runs (170 atoms): 132 to 729 s each on 16 vCPUs (AMD EPYC, Intel Xeon).", "HSE06 single point in our DFT code, 4 runs (170 atoms): 686 to 1,830 s each on 16 vCPUs (AMD EPYC, Intel Xeon)."]}